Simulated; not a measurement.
{"formula": "Cs2KLaF6", "space_group": "P2_1/c", "property": "Bader charges", "method": {"name": "r²SCAN, with Bader's analysis of the density", "program": "our DFT code", "known_error": "In our tests on over 100 crystals, our DFT code's and VASP's mean charges of an element differed by 0.01 e in the median, and by about 0.3 e at most, in perchlorates, where our DFT code's match a calculation with all the electrons."}, "notes": ["A Bader charge is not an oxidation state: in a salt it's usually smaller, and in an alloy it also counts how the atoms share the space.", "Our own script averages the atoms' charges, and gives any maximum of the density on a bond between two like atoms of a non-metal or metalloid to those atoms.", "The remaining notes are on the crystal's structure and ground state.", "The gap of a halide in r²SCAN is typically 25 to 35% too narrow, by our tests."], "structure": {"cell": {"a": 6.844, "b": 6.866, "c": 11.821, "beta": 125.24}, "sites": [["Cs", "4e", 0.2415, 0.0298, 0.7491], ["K", "2a", 0, 0, 0], ["La", "2d", 0.5, 0, 0.5], ["F", "4e", 0.1971, 0.2031, 0.4642], ["F", "4e", 0.2575, 0.733, 0.4589], ["F", "4e", 0.3369, 0.0223, 0.265]], "relaxed_in": "r²SCAN", "starting_structure": "a calculated one from the Alexandria database"}, "values": {"mean_charges_e": {"Cs": 0.92, "K": 0.89, "La": 2.3, "F": -0.84}, "mean_basin_volumes_Å3": {"Cs": 37.6, "K": 19.3, "La": 18.8, "F": 18.9}}, "ground_state": {"method": "r²SCAN", "program": "our DFT code", "energy_above_hull_meV_per_atom": 20, "magnetic_order": "none"}, "run_times": {"this_property": ["Our DFT code, r²SCAN single point with Bader charges (20 atoms, 96 k-points): 23 s on 16 vCPUs (Intel Xeon)."]}}